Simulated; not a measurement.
{"formula": "Mg3In4Al", "space_group": "I4/mmm", "property": "electric field gradients and quadrupole couplings", "method": {"name": "r²SCAN", "program": "dft", "known_error": "In our tests on 74 crystals, 83 quadrupole couplings of various elements lay typically 10% from the measured ones, and within 25% four times in five, though small ones can be far off."}, "notes": ["The gradients are for atoms at rest. Vzz is the tensor's principal value of largest size. A coupling is the size of eQVzz/h, for the isotope's tabulated quadrupole moment Q (Stone, IAEA, INDC(NDS)-0833, 2021). A site's number counts its element's sites in the structure's order.", "Spin–orbit coupling is left out, which can move the gradients at and beside In. In our tests it moved some heavy elements' by next to nothing, and Bi's in Bi₂Se₃ by over half."], "caution": "Some of these results are doubtful; see the notes after them.", "structure": {"cell": {"a": 4.54, "c": 17.292}, "sites": [["Mg", "2a", 0, 0, 0], ["Mg", "4e", 0, 0, 0.2486], ["In", "8g", 0, 0.5, 0.1232], ["Al", "2b", 0, 0, 0.5]], "relaxed_in": "r²SCAN", "starting_structure": "a calculated one from the Alexandria database"}, "values": {"sites": {"Mg1": {"Vzz_1e21_V_per_m2": -0.1, "asymmetry": 0.0, "isotope": "25Mg", "quadrupole_coupling_size_MHz": 0.48, "highest_NQR_line_MHz": 0.144}, "Mg2": {"Vzz_1e21_V_per_m2": 0.12, "asymmetry": 0.0, "isotope": "25Mg", "quadrupole_coupling_size_MHz": 0.567, "highest_NQR_line_MHz": 0.17}, "In": {"Vzz_1e21_V_per_m2": -3.92, "asymmetry": 0.5, "isotope": "115In", "quadrupole_coupling_size_MHz": 73.2, "highest_NQR_line_MHz": 11.9}, "Al": {"Vzz_1e21_V_per_m2": 0.34, "asymmetry": 0.0, "Vzz_axis": "along c", "isotope": "27Al", "quadrupole_coupling_size_MHz": 1.22, "highest_NQR_line_MHz": 0.367}}}, "ground_state": {"method": "r²SCAN", "program": "dft", "energy_above_hull_meV_per_atom": 59, "magnetic_order": "none"}, "notes_on_the_results": {"notes": ["By Löwdin's projections, Al's p orbital along the axis of Vzz holds 0.61 electrons, and the two across it 0.75 each on average. These counts move charge from anions to cations, so they compare only between sites with like neighbours, and to about 0.03 electron. In our tests an imbalance of under 0.2 electron followed the gradient poorly.", "At Mg1, Mg2 and In, a coarser mesh of k-points may change the gradient by up to a quarter, or by 0.04 × 10²¹ V/m² where it is small.", "The remaining notes are on the crystal's structure and ground state.", "The crystal's relaxation began in space group C2/m with 8 atoms in the primitive cell, and ended within 0.03 Å of the higher symmetry of space group I4/mmm."]}, "run_times": {"this_property": ["r²SCAN single point with electric field gradients (8 atoms, 2,352 k-points): 9 s on 16 vCPUs (AMD EPYC).", "r²SCAN single point with electric field gradients (8 atoms, 1,125 k-points): 18 s on 4 vCPUs (AMD EPYC).", "r²SCAN single point (8 atoms, 512 k-points): 17 s on 4 vCPUs (AMD EPYC).", "Together these used 4.7 vCPU-minutes."]}}